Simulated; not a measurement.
{"formula": "ScSbSe3", "space_group": "P2_1/m", "property": "point defect", "of": {"defect": "Sc on Sb's site"}, "method": {"name": "HSE06 supercell at one k-point, with the atoms held where r²SCAN+rVV10 left them after a search in PBEsol, and corrected for its size", "program": "VASP 6.6.1, with our DFT code for the band gap and the permittivities, and pydefect 0.10.1 for the correction", "known_error": "This sort of defect wasn't checked systematically, but donors' levels deeper than 0.1 eV were 0.3 eV from measured ones on average, and anion vacancies' 0.5 eV."}, "notes": ["Charges from +2 to −2 were calculated, in a supercell of 50 atoms whose images lie 10.5 Å apart. There, at one mean-value k-point, away from Γ, VASP relaxed 17 defect structures with PBEsol, and then, with r²SCAN+rVV10, the best at each charge that the defect held. A relaxation stops, often at its first step in the second functional, once it is predicted to gain under 4 meV more in the first or 8 meV in the second, and that gain is counted. One that runs out of steps may have up to 50 meV left. The size correction (after Kumagai and Oba) uses a static permittivity of 8 to 26 by axis.", "VASP then ran HSE06 on one of the defect's structures and on the perfect cell, with the atoms held. Those are the states that were stable in r²SCAN or might become so, with any other spin that lay lowest in PBEsol but that neither of the two could hold, and the hybrid hasn't tested any other charge. The valence-band top is the perfect cell's highest level, moved by r²SCAN's step from its k-point to the true top, and the gap of 1.1 eV is HSE06's by our DFT code. These values leave out spin–orbit coupling, which narrows the ground state's gap by 0.04 eV.", "Where Sc has a partly filled d or f shell, its levels are less sure, since its structures and spins come from semilocal functionals, and a hybrid too can misplace such a shell.", "An electron that might trap itself beside it wasn't sought. Only the nearest neighbours are listed, so longer bonds may be left out.", "The remaining notes are on the crystal's structure and ground state.", "Without spin–orbit coupling, a narrow gap in r²SCAN+rVV10 of a compound of Sb, Te, Hg or Tl can be too wide as well as too narrow."], "values": {"host_band_gap_eV": 1.13, "stable_charges": [0], "transition_levels": []}, "structure": {"cell": {"a": 7.007, "b": 3.888, "c": 9.657, "beta": 89.94}, "sites": [["Sc", "2e", 0.0688, 0.25, 0.326], ["Sb", "2e", 0.4195, 0.25, 0.7017], ["Se", "2e", 0.0876, 0.25, 0.8323], ["Se", "2e", 0.397, 0.25, 0.1587], ["Se", "2e", 0.7772, 0.25, 0.5095]], "relaxed_in": "r²SCAN+rVV10", "starting_structure": "a calculated one from the Alexandria database"}, "ground_state": {"method": "r²SCAN+rVV10", "program": "our DFT code", "energy_above_hull_meV_per_atom": 27, "magnetic_order": "none"}, "notes_on_the_results": {"notes": ["The defect is neutral at every Fermi level, with no level found in the gap. No positive state was found to be stable in the gap. No negative state was found to be stable in the gap.", "Counting from the valence-band top, the study from r²SCAN+rVV10's energies, in the same gap, has no level in the gap.", "At a charge of 0, it has 6 Se at 2.62 to 2.89 Å, where Sb had 6 Se at 2.64 to 3.14 Å."]}, "run_times": {"this_property": ["Our DFT code, r²SCAN single point, 2 runs (10 atoms): 7 s (36 k-points) and 13 s (144 k-points) on 4 vCPUs (AMD EPYC).", "Our DFT code, r²SCAN single point with band energies (10 atoms, 96 k-points, bands at 139 k-points): 12 s on 16 vCPUs (AMD EPYC).", "Our DFT code, r²SCAN single point with band energies, 2 runs (10 atoms): 13 s (72 k-points, bands at 4 k-points) and 18 s (96 k-points, bands at 40 k-points) on 4 vCPUs (AMD EPYC).", "Our DFT code, HSE06 single point with band energies (10 atoms, 72 k-points, bands at 2 k-points): 2.9 min on 16 vCPUs (AMD EPYC).", "Our DFT code, r²SCAN DFPT Γ-point phonons, permittivity and Born charges with their ground state (10 atoms, 96 k-points, further k-points of its own for the field's response): 82 s on 16 vCPUs (AMD EPYC).", "pydefect, finite-size charge corrections, 14 runs: 2 to 3 s each on 4 vCPUs, summing to 37 s.", "Its runs, timed or not, include those on the perfect crystal, and the semilocal search for the defect's structures."]}}